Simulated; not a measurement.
{"formula": "Fe6CoGe", "space_group": "R-3m", "property": "magnetic moments under pressure", "method": {"name": "r²SCAN, from cells of slightly less and more volume with the shape and atoms relaxed, at 0 K", "program": "dft", "known_error": "In our tests of r²SCAN on three strongly magnetic metals, the net moment's fall with pressure was within 12% of the measured one in two of them, but three times too small in YFe₂, and in 29 crystals whose d ln m/d ln V was 1 or more, another meta-GGA found no magnetic order in half, and typically differed by a factor of two in the rest."}, "notes": ["The remaining notes are on the crystal's structure and ground state.", "r²SCAN puts the magnetic metals Cr, Fe and Co too low in energy beside many of their compounds, so one that has been made can seem unstable, most of all where that element is among its competing phases.", "r²SCAN can give a metal moments that are too large, or that the real one lacks, and can choose the wrong order."], "values": {"log_moment_slope_with_log_volume": 0.61, "hydrostatic_bulk_modulus_GPa": 170}, "structure": {"cell": {"a": 4.051, "c": 19.955}, "sites": [["Fe", "6c", 0, 0, 0.1215], ["Fe", "6c", 0, 0, 0.2478], ["Fe", "6c", 0, 0, 0.3722], ["Co", "3a", 0, 0, 0], ["Ge", "3b", 0, 0, 0.5]], "relaxed_in": "r²SCAN", "starting_structure": "a calculated one from the Alexandria database"}, "ground_state": {"method": "r²SCAN", "program": "dft", "energy_above_hull_meV_per_atom": 20, "magnetic_order": "ferromagnetic"}, "notes_on_the_results": {"notes": ["With 2% less and more volume (steps of 0.02 in ln V), and the shape and atoms relaxed, in the same magnetic order, the pressure changes by +3.57 and −3.24 GPa, which is a bulk modulus of 170 GPa. Each 1% of volume changes a by 0.33% and c by 0.34%.", "The integral of the spin density's size, which is 2.44 μB per atom, changes by −1.22% when squeezed and by +1.21% when stretched, so d ln m/d ln V is 0.61. The net moment changes by −0.195 and +0.201 μB per formula unit."]}, "run_times": {"this_property": ["r²SCAN relaxation in a fixed cell, 5 runs (8 atoms, 864 k-points, spin-polarised): from 11 s (1 step) to 20 s (3 steps) on 16 vCPUs, summing to 77 s."]}}